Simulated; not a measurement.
{"formula": "Ta2O5", "space_group": "C2/c", "property": "point defect", "of": {"defect": "Ga on Ta's site"}, "method": {"name": "HSE06 supercell at one k-point, with the atoms relaxed from where r²SCAN left them after a search in PBEsol, and corrected for its size, with r²SCAN's changes of energy in a larger supercell of 168 atoms", "program": "VASP 6.6.1, with our DFT code for the band gap and the permittivities, and pydefect 0.10.1 for the correction", "known_error": "This sort of defect wasn't checked systematically, but donors' levels deeper than 0.1 eV were 0.3 eV from measured ones on average, and anion vacancies' 0.5 eV; those tests had no larger supercell and no relaxation in the hybrid. This method failed a later check on impurities of many sorts, though it would have passed without the cases in Ge. It missed 11 of 52 measured levels, and we allowed at most a fifth. With each missed one put at a band edge, it was off by 17% of the gap on average, and a guess of mid-gap by 24%. That leaves out 54 more, which it hadn't settled or hadn't been run for. Of the 33 in hosts other than Ge it missed 2, and was off by 9%, against that guess's 24%."}, "notes": ["Charges from 0 to −2 were calculated, in a supercell of 70 atoms whose images lie 9.7 Å apart. There, at one mean-value k-point, away from Γ, VASP relaxed 28 defect structures with PBEsol, and then, with r²SCAN, the best at each charge that the defect held. A relaxation stops, often at its first step in the second functional, once it is predicted to gain under 4 meV more in the first or 8 meV in the second, and that gain is counted. One that runs out of steps may have up to 50 meV left. The size correction (after Kumagai and Oba) uses a static permittivity of 20 to 47 by axis.", "This Ga has no valence electron left to give once the defect's charge is −2, so at 0 the further holes are on the host's atoms. Only the nearest neighbours are listed, so longer bonds may be left out.", "The remaining notes are on the crystal's structure and ground state.", "In a wide-gap oxide of Ti, V, Nb, Ta, Mo or W, the gap in r²SCAN is typically 0 to 15% below the measured edge of absorption, by our tests."], "caution": "Some of these results are doubtful; see the notes after them.", "values": {"host_band_gap_eV": 4.7, "stable_charges": [0, -1, -2], "further_charges_may_be_stable": true, "transition_levels": [{"charges": "0/-1", "above_valence_band_eV": 1.1, "below_conduction_band_eV": 3.6}, {"charges": "-1/-2", "above_valence_band_eV": 1.28, "below_conduction_band_eV": 3.42}], "capture_of_a_carrier": {"charge_before": -1, "captures": "electron", "zero_phonon_line_eV": 3.42, "relaxation_energy_eV": 1.79, "mean_phonon_energy_meV": 50, "huang_rhys_factor": 35.5, "classical_barrier_to_nonradiative_capture_eV": 0.37, "emission_peak_if_radiative_eV": 1.63, "emission_width_at_300_K_eV": 0.82}}, "structure": {"cell": {"a": 12.82, "b": 4.867, "c": 5.534, "beta": 103.83}, "sites": [["Ta", "8f", 0.1403, 0.2463, 0.2653], ["O", "4e", 0, 0.1032, 0.25], ["O", "8f", 0.1103, 0.4452, 0.975], ["O", "8f", 0.2049, 0.0707, 0.6276]], "relaxed_in": "r²SCAN", "starting_structure": "a calculated one from the Open Quantum Materials Database"}, "ground_state": {"method": "r²SCAN", "program": "our DFT code", "energy_above_hull_meV_per_atom": 0, "magnetic_order": "none"}, "notes_on_the_results": {"notes": ["VASP then relaxed the perfect cell and three of the defect's structures in HSE06, on the same lattice. The perfect cell's atoms moved by up to 0.04 Å, which gained 0.08 eV, and the defect's structures were given the same moves beforehand. The valence-band top is the perfect cell's highest level, moved by r²SCAN's step from its k-point to the true top. The gap of 4.70 eV is HSE06's by our DFT code on r²SCAN's structure, plus the 0.01 eV by which relaxing widened it at the cell's k-point. These values leave out spin–orbit coupling, which narrows the ground state's gap by 0.04 eV.", "With r²SCAN, VASP also relaxed the states that are stable or nearly so in a larger supercell, of 168 atoms whose images lie 12.8 Å apart, and corrected them likewise. That changed their energies by +0.04 eV at 0, +0.06 eV at −1 and +0.11 eV at −2. HSE06 wasn't run in that cell, and its energies at those charges are given the same changes.", "As the Fermi level rises through the gap, the defect's charge goes from 0 to −1, then −2. (0/−1) lies 1.10 eV above the valence-band top and 3.60 eV below the conduction-band bottom. (−1/−2) lies 1.28 eV above the valence-band top and 3.42 eV below the conduction-band bottom. No positive state was found to be stable in the gap.", "Counting from the valence-band top, the study from r²SCAN's energies, in HSE06's gap of 4.69 eV on r²SCAN's structure, has (0/−1) at 0.85 eV; (−1/−2) at 1.23 eV.", "At a charge of −2, it has 6 O at 1.89 to 2.11 Å, where Ta had 6 O at 1.83 to 2.15 Å. At a charge of −1, with one unpaired electron and 81% of the atoms' spin on one O, it has 6 O at 1.92 to 2.11 Å, where Ta had 6 O at 1.83 to 2.15 Å. At a charge of 0, it has 6 O at 1.83 to 2.21 Å, where Ta had 6 O at 1.83 to 2.15 Å, and one O atom has moved 0.7 Å off its site, and two O have formed a bond of 1.48 Å.", "The defect's own relaxation in HSE06 gained 0.03 eV at 0, 0.04 eV at −1 and 0.01 eV at −2.", "At a charge of −1 the defect can capture an electron from the conduction-band bottom, which frees 3.42 eV. The atoms then move, by 3.9 amu^½ Å in mass-weighted distance, and give 1.79 eV to phonons, so the emission peaks at 1.63 eV. Of that relaxation, 0.36 eV is the correction for the cell's size, mostly for the ions' polarisation beyond it. The motion and its forces are only those within the cell. By the forces that set off that motion, the phonons' mean energy is 50 meV, and so the Huang–Rhys factor is 36. That makes the band 0.71 eV wide at half its height in the cold, and 0.82 eV at 300 K. The two states' parabolas cross 0.37 eV up, which is the classical barrier to capture without light. Any error in HSE06's gap passes into these energies. Stiff modes rule the phonons' mean energy, so the Huang–Rhys factor is a lower bound. In our one test, HSE06 put the emission of C in GaN 0.6 eV too low.", "No run was made at a positive charge, since the search stops where PBEsol shows no level of the defect's own for more holes, so such a state isn't ruled out.", "The charge −1 is stable by only 0.09 eV, which is within this method's error, so it may not be stable at all. In such a compound of Ta, HSE06's gap may be too wide as well as too narrow, and the levels' depths err with it.", "The functionals r²SCAN and HSE06 agree that this defect can turn negative (an acceptor level), and that it is stable at a charge of 0, −1 and −2. A level counts here however deep it is, and needn't dope the crystal. Further charges may be stable in each. Of the levels that can be compared, (0/−1) differs most: r²SCAN and HSE06 put it 18% and 23% of the way up their gaps, and differ by 5% of the gap. These results aren't independent: the hybrid starts from r²SCAN's structures and spins and tries no other charge, and r²SCAN takes HSE06's band edges. The defect wasn't calculated in DD-RSH-CAM.", "Across a series of dopants on Ta's site in this crystal, r²SCAN, HSE06 and DD-RSH-CAM mostly agree on the trend of the levels that all three give as values. Among 12 dopants, 37 pairs of those levels have the same charges and lie at least 5% of the gap apart in some functional, and all three put 31 of these pairs in the same order. That leaves out any level that one of them doesn't settle, on which they may agree less. On whether a dopant can turn positive, negative, both or neither anywhere in the gap, they agree for 11 of the 12 whose stable charges all three give."]}, "run_times": {"this_property": ["Our DFT code, r²SCAN single point (14 atoms, 60 k-points): 4 s on 4 vCPUs (AMD EPYC).", "Our DFT code, HSE06 single point with band energies (14 atoms, 36 k-points, bands at 7 k-points): 61 s on 16 vCPUs (AMD EPYC).", "Our DFT code, r²SCAN single point with band energies (14 atoms, 120 k-points, bands at 4 k-points): 8 s on 4 vCPUs (AMD EPYC).", "Our DFT code, r²SCAN DFPT Γ-point phonons, permittivity and Born charges with their ground state (14 atoms, 60 k-points, further k-points of its own for the field's response): 23 s on 16 vCPUs (AMD EPYC).", "pydefect, finite-size charge corrections, 15 runs: 2 to 4 s each on 4 vCPUs, summing to 36 s.", "Its runs, timed or not, include those on the perfect crystal, and the semilocal search for the defect's structures."]}}